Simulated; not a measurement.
{"formula": "Na2Tl(CO3)(PO4)", "space_group": "P2_1/m", "property": "orbital make-up of the electronic states", "method": {"name": "r²SCAN, with Löwdin's projections of the states", "program": "our DFT code", "known_error": "In our tests on 61 crystals, our DFT code and VASP agreed within 0.05 eV on a centre and 1 point on a share nine times in ten, but another choice of orbitals often changes a share by 10 to 60% of itself, and typically moves a centre by 0.1 eV, or by 0.3 for an early metal's d and 0.7 for a metal's p."}, "notes": ["Our DFT code projects the states on free atoms' orbitals, made orthogonal by Löwdin's method, and our own script averages over energy, so counts and shares are approximate.", "A shell's centre is the mean energy of the middle 80% of its filled states, over all its element's atoms, and its marks are the means around their 10% and 90% points. Its count includes its share of the bonds, so a formally empty shell has one too.", "What a shell has below the lowest energy that is counted, as in the 2s bands of N, O and F, is left out, so its count can be short.", "Energies are from the valence-band top, and states are counted down to −12 eV, or −17 for Tl 6s. A shell may have gaps between its marks, so its centre is a mean and needn't be a level. Weight in a distant band can pull a mark far out, and the centre too.", "The shares of the highest filled and the lowest empty state are means over any states that are degenerate with them. Those within 0.3 eV can differ, since a flatter band nearby can outweigh that state.", "The rest of the states lies in shells that aren't named, such as most elements' outer s, or in no orbital, as between the atoms. Most metals' empty p shells aren't projected on, so their neighbours' counts and shares take in part of that weight.", "These states are calculated without spin–orbit coupling, which would split Tl 6p.", "The remaining notes are on the crystal's structure and ground state.", "The gap in r²SCAN is typically 20 to 30% too narrow, by our tests."], "structure": {"cell": {"a": 5.214, "b": 6.853, "c": 9.176, "beta": 90.68}, "sites": [["Na", "4f", 0.2341, 0.0019, 0.2874], ["Tl", "2e", 0.2261, 0.25, 0.8733], ["C", "2e", 0.2681, 0.25, 0.5777], ["P", "2e", 0.7218, 0.25, 0.0837], ["O", "2e", 0.042, 0.25, 0.6337], ["O", "2e", 0.3095, 0.25, 0.4437], ["O", "2e", 0.4214, 0.25, 0.0885], ["O", "2e", 0.4626, 0.25, 0.6722], ["O", "2e", 0.7976, 0.25, 0.9209], ["O", "4f", 0.1701, 0.5705, 0.8372]], "relaxed_in": "r²SCAN", "starting_structure": "a calculated one from the Materials Project"}, "values": {"filled_shells": {"Tl 6s": {"electrons_per_atom": 0.8, "centre_eV": -6.51, "lower_mark_eV": -8.7, "upper_mark_eV": -3.4}, "Tl 6p": {"electrons_per_atom": 0.7, "centre_eV": -4.76, "lower_mark_eV": -7.6, "upper_mark_eV": -2.1}, "C 2p": {"electrons_per_atom": 1.4, "centre_eV": -5.62, "lower_mark_eV": -6.3, "upper_mark_eV": -5.2}, "P 3p": {"electrons_per_atom": 1.1, "centre_eV": -5.53, "lower_mark_eV": -7.5, "upper_mark_eV": -3.7}, "O 2p": {"electrons_per_atom": 4.9, "centre_eV": -3.21, "lower_mark_eV": -6.9, "upper_mark_eV": -0.9}}, "shares_within_0.3_eV_of_the_valence_band_top_percent": {"O 2p": 97, "Tl 6p": 1, "the rest": 2}, "shares_within_0.3_eV_of_the_conduction_band_bottom_percent": {"Tl 6s": 41, "O 2p": 31, "Tl 6p": 4, "P 3p": 1, "the rest": 23}, "shares_of_the_highest_filled_state_percent": {"O 2p": 97, "Tl 6p": 1, "the rest": 2}, "shares_of_the_lowest_empty_state_percent": {"Tl 6s": 40, "O 2p": 29, "Tl 6p": 3, "P 3p": 1, "the rest": 28}}, "ground_state": {"method": "r²SCAN", "program": "our DFT code", "energy_above_hull_meV_per_atom": 17, "magnetic_order": "none"}, "run_times": {"this_property": ["Our DFT code, r²SCAN single point with density of states (24 atoms, 60 k-points, 528-point k-mesh for the density of states): 25 s on 16 vCPUs (AMD EPYC)."]}}